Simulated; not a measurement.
{"formula": "HgIn4Te2Se", "space_group": "P2/m", "property": "surface energy and work function", "of": {"face": "(1 0 0)", "terminations": ["HgSe, with 2 In at 1.55 Å beneath it as cut", "2 In, with 2 Te at 1.84 Å beneath it as cut"]}, "method": {"name": "r²SCAN+rVV10 on a slab", "program": "dft", "known_error": "In our r²SCAN tests, work functions were 0.2 eV too low on average and up to 0.7 (37 faces of 16 crystals), and five elements' mean surface energies within 21% of measurement; compounds' are untested."}, "notes": ["The surface stress is rough: in our test on one face of a metal, it went from 0.8 to 1.9 N/m with the mesh and the thickness.", "The cut breaks 9.2 Hg–In (2.93 to 2.96 Å) and 9.2 In–Se (2.90 to 2.96 Å) bonds per nm², for the two new faces together.", "The slab's two sides differ, so its energy and stress are their means, and any pair of numbers is in the order of the terminations.", "The slab is bare and stoichiometric. A learned potential (PET-OMat) chose its cut and starting positions, from which r²SCAN+rVV10 relaxed it, with its middle held. A reconstruction may have been missed, and no other thickness was tried.", "The values leave out spin–orbit coupling."], "caution": "Some of these results are doubtful; see the notes after them.", "values": {"mean_surface_energy_J_per_m2": 0.49, "work_function_eV": [4.72, 4.26], "mean_tensile_surface_stress_averaged_over_directions_N_per_m": 0.4, "outer_atoms_move_out_from_slab_middle_A": [{"Se": -0.12, "Hg": -0.27}, {"In": 0.07}]}, "structure": {"cell": {"a": 7.195, "b": 4.292, "c": 7.59, "beta": 109.32}, "sites": [["Hg", "1a", 0, 0, 0], ["In", "2m", 0.2293, 0, 0.745], ["In", "2n", 0.2278, 0.5, 0.2477], ["Te", "1e", 0.5, 0.5, 0], ["Te", "1g", 0.5, 0, 0.5], ["Se", "1f", 0, 0.5, 0.5]], "relaxed_in": "r²SCAN+rVV10", "starting_structure": "a calculated one from the Alexandria database", "slab": {"atoms": 16, "thickness_A": 13.6, "surface_cell": {"a": 4.29, "b": 7.59, "gamma": 90.0}}}, "ground_state": {"method": "r²SCAN+rVV10", "program": "dft", "energy_above_hull_meV_per_atom": 48, "magnetic_order": "none"}, "notes_on_the_results": {"notes": ["Another cut of this face, which the learned potential puts about as low or lower, wasn't calculated to the end or failed a check."]}, "run_times": {"this_property": ["The learned potential PET-OMat, first guess at the structure, which DFT may not use (8 atoms): 12 s on 4 vCPUs (AMD EPYC).", "The learned potential PET-OMat, screening and relaxations of candidate slabs, 3 runs (at most 112 atoms): from 54 s (1 face) to 7.3 min (13 faces) on 16 vCPUs (AMD EPYC), summing to 9.2 min.", "r²SCAN+rVV10 relaxation in a fixed cell, 6 runs (cell with vacuum): from 63 s (24 atoms, 45 k-points, 6 steps) to 4.5 min (32 atoms, 30 k-points, 11 steps) on 16 vCPUs, summing to 14 min.", "r²SCAN+rVV10 relaxation in a fixed cell (16 atoms, 45 k-points, cell with vacuum, 6 steps): 4.3 min on 4 vCPUs (Intel Xeon Platinum 8124M).", "r²SCAN+rVV10 single point, 4 runs: from 40 s (8 atoms, 1,040 k-points) to 3.7 min (24 atoms, 91 k-points, cell with vacuum) on 4 vCPUs, summing to 6.8 min.", "r²SCAN+rVV10 single point, 8 runs: from 40 s (16 atoms, 560 k-points) to 3.0 min (48 atoms, 52 k-points, cell with vacuum) on 16 vCPUs, summing to 9.9 min.", "r²SCAN+rVV10 single point (32 atoms, 56 k-points, cell with vacuum): 5 s on one H100 GPU.", "Together these used 9.6 vCPU-hours and 5 s of an H100.", "These runs were for 7 cuts of its faces together."]}}